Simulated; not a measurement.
{"formula": "Ba2BiFeO6", "space_group": "Fm-3m", "property": "effective masses", "method": {"name": "r²SCAN+U without spin–orbit coupling or phonons, as the bare bands' conductivity masses, averaged over each edge's carriers at 300 K", "program": "The DFT code and BoltzTraP2 26.3.1", "known_error": "We have no test on magnets, whose masses depend strongly on the functional and the U."}, "notes": ["The distance to the next band is the least at one k-point, among the states within 0.1 eV of the edge.", "The masses are averaged over magnetic domains.", "Spin–orbit coupling on its heavy atoms can change the masses markedly.", "The moments are held in their order, which a real crystal may have lost at 300 K. Another order, even of nearly the same energy, can halve or double a heavy mass.", "These masses can depend strongly on the U, and with the same U two codes differed by a quarter in one of our tests. Real carriers in such a crystal may hop as small polarons, which are left out.", "The remaining notes are on the crystal's structure and ground state.", "In our tests on oxides, the gap in r²SCAN with a U missed measured ones by 0.5 eV on average, and was about as often too wide as too narrow.", "r²SCAN+U can choose the wrong magnetic order, or give one to a crystal that really has none."], "caution": "Some of these results are doubtful; see the notes after them.", "values": {"electron_mass_mₑ": 0.25, "electron_density_of_states_mass_mₑ": 0.24, "effective_density_of_conduction_states_at_300_K_per_cm3": 3e+18, "distance_to_the_next_conduction_band_of_its_spin_eV": 1.4, "hole_mass_mₑ": 0.69, "hole_density_of_states_mass_mₑ": 1.8, "effective_density_of_valence_states_at_300_K_per_cm3": 5.9e+19, "distance_to_the_next_valence_band_of_its_spin_eV": 0.52}, "structure": {"cell": {"a": 8.266}, "sites": [["Ba", "8c", 0.25, 0.25, 0.25], ["Bi", "4a", 0, 0, 0], ["Fe", "4b", 0.5, 0.5, 0.5], ["O", "24e", 0.2554, 0, 0]], "relaxed_in": "r²SCAN+U (U = 2.5 eV on Fe)", "starting_structure": "a calculated one from the Alexandria database"}, "ground_state": {"method": "r²SCAN+U", "program": "dft", "energy_above_hull_meV_per_atom": 0, "magnetic_order": "antiferromagnetic"}, "notes_on_the_results": {"notes": ["The gap of these bands, 0.44 eV, is well under HSE06's, 1.12, but HSE06 can overstate the gaps of such compounds, so either may be the nearer.", "The real crystal may be a metal, without these band edges.", "The magnetic cell is twice as large as the crystal's primitive cell. That folds the bands, so the next band can be the same one, brought from another wavevector.", "The remaining notes are on the crystal's structure and ground state.", "In its magnetic order, a distortion strains the crystal by up to 0.2%, which is averaged out in the structure that is given."]}, "run_times": {"this_property": ["r²SCAN+U single point with band energies, 7 runs (20 atoms, 150 k-points, spin-polarised): from 9 s (bands at 1 k-point) to 39 s (bands at 320 k-points) on 16 vCPUs (AMD EPYC), summing to 2.7 min.", "BoltzTraP2, band interpolation and Boltzmann transport (20 atoms, 4 bands, 251 irreducible k-points): 8 s on 4 vCPUs (AMD EPYC).", "Together these used 44 vCPU-minutes."]}}